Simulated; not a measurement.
{"formula": "GaMo4Te4Se4", "space_group": "F-43m", "property": "effective masses", "method": {"name": "r²SCAN without spin–orbit coupling or phonons, as the bare bands' conductivity masses, averaged over each edge's carriers at 300 K", "program": "The DFT code and BoltzTraP2 26.3.1"}, "notes": ["The distance to the next band is the least at one k-point, among the states within 0.1 eV of the edge.", "The masses are averaged over magnetic domains.", "A density-of-states mass is that of one band with both spins which would hold as many carriers.", "Spin–orbit coupling on its heavy atoms can change the masses markedly.", "The moments are held in their order, which a real crystal may have lost at 300 K. Another order, even of nearly the same energy, can halve or double a heavy mass.", "The remaining notes are on the crystal's structure and ground state.", "r²SCAN can choose the wrong magnetic order, or give one to a crystal that really has none."], "caution": "Some of these results are doubtful; see the notes after them.", "values": {"electron_mass_mₑ": 16, "electron_density_of_states_mass_mₑ": 10, "effective_density_of_conduction_states_at_300_K_per_cm3": 8.4e+20, "conduction_bottom_at": "L", "distance_to_the_next_conduction_band_of_its_spin_eV": 0.66, "distance_to_the_conduction_bottom_of_the_other_spin_eV": 0.73, "hole_mass_mₑ": 3.5, "hole_density_of_states_mass_mₑ": 2.4, "effective_density_of_valence_states_at_300_K_per_cm3": 9.3e+19, "valence_top_at": "Γ", "distance_to_the_next_valence_band_of_its_spin_eV": 0.0, "distance_to_the_valence_top_of_the_other_spin_eV": 0.07}, "structure": {"cell": {"a": 10.74}, "sites": [["Ga", "4a", 0, 0, 0], ["Mo", "16e", 0.405, 0.405, 0.405], ["Te", "16e", 0.1372, 0.1372, 0.1372], ["Se", "16e", 0.6304, 0.6304, 0.6304]], "relaxed_in": "r²SCAN", "starting_structure": "a calculated one from the Materials Project"}, "ground_state": {"method": "r²SCAN", "program": "dft", "energy_above_hull_meV_per_atom": 0, "magnetic_order": "ferromagnetic", "kind_of_order_is_decided_in_this_method": false}, "notes_on_the_results": {"notes": ["The gap of these bands, 0.42 eV, is well under HSE06's, 0.92, but HSE06 can overstate the gaps of such compounds, so either may be the nearer.", "The real crystal may be a metal, without these band edges.", "The remaining notes are on the crystal's structure and ground state.", "The magnetic order is undecided, since the lowest states are too close to rank with confidence.", "A distortion to a lower symmetry strains the crystal by up to 1.1% and shifts atoms by up to 0.07 Å, which is averaged out in the structure that is given.", "In r²SCAN, a gap as narrow as this crystal's is often half the real one, or less."], "on_the_method": {"known_error": "We have no test on magnets or on bands as narrow as its electrons' and holes', whose masses depend strongly on the functional, and whose real carriers often hop as small polarons."}}, "run_times": {"this_property": ["r²SCAN single point with band energies, 5 runs (13 atoms, 5×5×5 k-mesh, spin-polarised): from 52 s (bands at 32 k-points) to 2.8 min (bands at 320 k-points) on 16 vCPUs (AMD EPYC), summing to 8.3 min.", "BoltzTraP2, band interpolation and Boltzmann transport (13 atoms, 9 bands, 239 irreducible k-points): 7 s on 4 vCPUs (AMD EPYC).", "Together these used 2.2 vCPU-hours."]}}